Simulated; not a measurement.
{"material": "amorphous SiO₂/largely crystalline HfO₂ with an oxide layer of 50% Ce and 50% Po", "family": "dipole layers between amorphous silica and largely crystalline hafnia", "design": {"dopant": "Ce", "codopant": "Po", "share": 50}, "added_cations_1e14_per_cm2": {"Ce": 3.63, "Po": 3.63}, "method": "Learned potentials made this structure. NEP89 quenched the two films, and PET-MAD relaxed them, and then, with every mass set to 25 u, melted the middle of the stack at 5000 K, held it at 3200 K for 4.5 ps, cooled it to 1400 K in 9 ps and then to 100 K, and relaxed it. r²SCAN at 500 eV (PAW, Γ point, dipole correction) then relaxed it for up to 12 steps, towards 0.12 eV/Å. Atoms tagged 0 stayed where the potentials put them, and those tagged 2 moved as one body. The undoped stacks' and crystalline oxides' values were calculated beforehand in the DFT code, with the same PAW files. A threshold shift is the vacuum step of a blank, which is the same stack with a layer of HfO₂, less this stack's.", "check_against_measurements": "This method missed its check: for six elements, differences between mean shifts were 0.32 V off, where 0.25 was allowed and predicting no change gives 0.44. That supports a large change's direction, and not its size. The other quantities are unchecked. No measured shift was compared for Ce. No measured shift was compared for Po.", "limits": "There is no silicon channel, gate metal or fixed charge, and the layer was put at the interface by hand. The potentials have no explicit long-range electrostatics. PET-MAD's energies favour large dipoles more than r²SCAN's do, so it probably exaggerates differences between layers. The slab's free faces can set its gap. The melt's height is fixed by an assumed volume for each oxide, which the added thickness mostly repeats.", "note": "This is one small glass. Its step scatters from glass to glass by 0.6 to 1.2 V, depending on the layer, so only the mean of many is a prediction. A state's shares are as the DFT code divides it among the atoms, and another division would give other shares.", "zero_of_the_shifts": "The blank only adds HfO₂ to HfO₂, which should shift nothing, yet its vacuum step lies 0.26 ± 0.05 V from that of the stack with no layer, for an unknown cause. So the zero of these shifts is unsure by about that much, and those from the blank were mostly more negative than the measured ones.", "threshold_shift_of_all_cells_V": {"mean": -0.741, "standard_error": 0.06, "cells": 122, "mean_from_the_stack_with_no_layer": -0.474}, "r2SCAN": {"vacuum_step_hafnia_less_silica_eV": -0.363, "slab_gap_eV": 1.626, "highest_filled_state_shares": {"Si": 0.0, "O": 0.94, "Hf": 0.03, "Po": 0.01, "Ce": 0.02}, "lowest_empty_state_shares": {"Si": 0.0, "O": 0.05, "Hf": 0.0, "Po": 0.0, "Ce": 0.95}, "threshold_shift_V": -1.041, "largest_force_left_eV_per_angstrom": 0.147, "dopants": {"Ce": {"effective_coordination_number": 5.83, "oxygen_bond_angstrom": 2.269, "share_of_its_oxygens_on_Si": 0.23, "share_of_its_oxygens_on_Hf": 0.86}, "Po": {"effective_coordination_number": 3.7, "oxygen_bond_angstrom": 2.078, "share_of_its_oxygens_on_Si": 0.4, "share_of_its_oxygens_on_Hf": 0.53}}, "Si_O_Si_bridges": 40, "oxygens_on_one_Si": 16, "O_O_bonds": 0}, "structure_from_the_learned_potentials": {"cell_angstrom": [10.5, 10.5, 29.0], "elements": "Si O Si O O Si Si O Si O O O O Si O Si O O O O Si O Si O O Si Si Si O O O O Si O O Si O O O Si O O O Si O Si O O O O O O O Si Si O O O O O O O Si Si Si O Si O O Si O O O Hf O O O Hf Hf O Hf O O O O O O O O O O Hf O O O Hf O O O Hf O O O O O Hf O O O Hf O Hf O Hf Hf O Hf O O O O O Hf Hf O Hf Hf O O O Hf O Hf Hf O O Hf O O O Hf O Hf Hf O O O O Po O O O Po Ce Ce O O O Po O O O O Ce Ce Po O O", "tags": "000011000110111111111010000111101010110101001101010011001110000000001100122111212212122122211111112122112221221221221211122211112212211221222111111111111111111111111111", "positions_angstrom": [[4.75, 7.036, 8.389], [2.42, 5.132, 5.643], [0.911, 1.338, 5.908], [9.968, 1.146, 5.139], [8.32, 0.929, 11.738], [7.362, 5.693, 9.071], [4.015, 5.354, 6.021], [6.361, 6.863, 8.599], [9.177, 10.267, 5.572], [10.165, 7.726, 9.474], [5.831, 5.402, 15.479], [8.077, 5.046, 7.742], [8.769, 3.686, 11.221], [4.393, 10.284, 12.693], [6.637, 4.519, 9.928], [0.168, 10.346, 18.11], [2.541, 7.128, 11.745], [6.896, 0.688, 16.114], [4.313, 0.928, 8.802], [2.012, 8.722, 9.488], [1.707, 4.823, 9.122], [4.184, 5.686, 7.63], [3.075, 8.222, 10.649], [8.884, 2.545, 7.854], [4.571, 6.675, 5.233], [6.017, 2.934, 5.996], [1.333, 4.062, 6.237], [6.804, 1.253, 11.307], [3.411, 0.885, 13.466], [8.533, 9.028, 10.855], [3.668, 9.479, 11.457], [9.097, 10.41, 7.212], [10.365, 3.85, 11.332], [2.568, 8.235, 5.252], [4.383, 1.231, 19.482], [8.727, 3.839, 6.881], [0.201, 10.165, 11.859], [6.808, 1.125, 9.663], [7.56, 3.459, 5.791], [9.216, 7.554, 10.773], [10.188, 4.301, 6.244], [6.424, 2.743, 11.793], [1.618, 2.688, 5.402], [0.97, 7.788, 8.605], [1.726, 6.335, 8.612], [9.367, 10.431, 11.018], [4.386, 8.223, 7.329], [0.886, 2.525, 11.307], [6.209, 0.022, 7.248], [9.801, 0.645, 9.6], [0.701, 8.116, 7.07], [10.209, 9.089, 5.052], [2.923, 4.087, 9.93], [2.748, 7.149, 13.38], [6.171, 10.5, 5.618], [0.667, 1.459, 7.508], [8.254, 6.381, 10.236], [8.389, 6.035, 14.789], [4.205, 7.388, 9.842], [5.818, 1.536, 5.157], [7.659, 10.104, 5.042], [1.819, 3.884, 7.758], [4.148, 8.184, 5.706], [5.887, 1.155, 8.358], [1.2, 8.951, 5.766], [4.926, 4.071, 5.604], [9.696, 1.158, 8.098], [5.078, 9.391, 5.117], [9.809, 7.146, 12.231], [7.199, 4.113, 11.412], [1.77, 10.483, 5.778], [5.759, 2.565, 7.567], [7.264, 9.345, 18.156], [4.332, 2.517, 23.534], [0.332, 9.521, 21.945], [7.854, 3.299, 15.761], [8.95, 9.964, 14.47], [8.093, 9.694, 19.895], [6.998, 7.767, 22.431], [2.937, 7.616, 16.123], [4.335, 6.016, 23.532], [3.189, 0.768, 23.955], [4.714, 6.141, 17.739], [5.631, 7.766, 23.903], [2.383, 7.806, 20.239], [0.334, 6.019, 21.945], [5.582, 9.52, 21.947], [9.816, 10.433, 19.474], [0.379, 4.267, 23.9], [8.108, 2.517, 22.142], [8.11, 6.017, 22.14], [2.814, 2.484, 19.862], [1.943, 3.025, 18.165], [1.574, 9.482, 18.32], [1.746, 4.367, 20.281], [8.378, 5.862, 19.706], [9.783, 9.285, 17.172], [2.082, 0.655, 20.317], [8.438, 4.267, 23.953], [8.372, 4.955, 16.628], [5.58, 2.518, 21.946], [3.19, 7.768, 23.954], [7.065, 0.852, 20.302], [10.361, 5.354, 16.359], [0.329, 2.516, 21.942], [9.584, 2.516, 23.53], [3.188, 4.268, 23.958], [3.196, 3.815, 15.62], [5.63, 4.266, 23.903], [9.587, 9.516, 23.533], [4.347, 3.872, 19.898], [9.583, 6.016, 23.53], [0.382, 0.768, 23.902], [10.271, 6.13, 13.916], [1.747, 4.267, 22.429], [2.86, 9.518, 22.143], [5.847, 7.846, 17.934], [5.583, 6.017, 21.946], [9.138, 4.237, 18.437], [7.48, 6.3, 17.966], [0.076, 7.832, 15.023], [8.441, 0.769, 23.958], [4.334, 9.518, 23.532], [6.997, 0.767, 22.432], [7.652, 7.724, 20.311], [3.272, 9.539, 19.52], [3.668, 9.536, 15.625], [1.064, 1.84, 14.152], [2.858, 2.518, 22.144], [2.861, 6.016, 22.143], [3.735, 5.7, 15.976], [5.63, 0.769, 23.904], [1.747, 0.767, 22.428], [7.967, 9.591, 16.126], [4.305, 9.231, 17.623], [8.109, 9.518, 22.149], [1.749, 7.767, 22.429], [4.843, 7.986, 19.704], [8.44, 7.764, 23.957], [0.381, 7.769, 23.901], [6.996, 4.267, 22.429], [0.304, 1.232, 17.345], [5.952, 2.575, 19.722], [0.634, 4.66, 18.518], [1.794, 10.192, 15.756], [6.099, 2.906, 17.784], [0.196, 4.502, 12.757], [1.807, 6.06, 14.125], [2.406, 2.693, 12.87], [2.157, 5.794, 17.772], [10.255, 6.428, 19.082], [2.433, 8.685, 13.788], [5.983, 2.431, 15.854], [0.462, 9.898, 13.986], [3.679, 6.067, 19.801], [5.772, 0.279, 12.016], [7.128, 4.286, 20.303], [4.183, 6.552, 13.951], [2.707, 1.999, 9.504], [3.532, 1.812, 11.265], [6.566, 8.148, 15.922], [4.887, 9.446, 13.996], [0.328, 4.64, 9.963], [0.897, 7.528, 16.982], [2.081, 1.943, 16.229], [6.472, 6.65, 14.027], [4.013, 1.031, 16.218], [6.873, 5.181, 12.561]]}, "structure_after_r2SCAN": {"cell_angstrom": [10.5, 10.5, 29.0], "elements": "Si O Si O O Si Si O Si O O O O Si O Si O O O O Si O Si O O Si Si Si O O O O Si O O Si O O O Si O O O Si O Si O O O O O O O Si Si O O O O O O O Si Si Si O Si O O Si O O O Hf O O O Hf Hf O Hf O O O O O O O O O O Hf O O O Hf O O O Hf O O O O O Hf O O O Hf O Hf O Hf Hf O Hf O O O O O Hf Hf O Hf Hf O O O Hf O Hf Hf O O Hf O O O Hf O Hf Hf O O O O Po O O O Po Ce Ce O O O Po O O O O Ce Ce Po O O", "tags": "000011000110111111111010000111101010110101001101010011001110000000001100122111212212122122211111112122112221221221221211122211112212211221222111111111111111111111111111", "positions_angstrom": [[4.75, 7.036, 8.389], [2.42, 5.132, 5.643], [0.911, 1.338, 5.908], [9.968, 1.146, 5.139], [8.31, 0.849, 11.739], [7.342, 5.676, 9.064], [4.015, 5.354, 6.021], [6.361, 6.863, 8.599], [9.177, 10.267, 5.572], [10.198, 7.661, 9.508], [5.698, 5.196, 15.282], [8.077, 5.046, 7.742], [8.702, 3.574, 10.971], [4.357, 10.281, 12.615], [6.548, 4.517, 9.876], [-0.089, 10.319, 17.683], [2.466, 7.05, 11.578], [6.894, 0.557, 15.64], [4.33, 0.947, 8.823], [2.011, 8.763, 9.417], [1.718, 4.826, 9.126], [4.184, 5.686, 7.63], [3.033, 8.228, 10.594], [8.884, 2.545, 7.854], [4.571, 6.675, 5.233], [6.017, 2.934, 5.996], [1.333, 4.062, 6.237], [6.81, 1.194, 11.262], [3.528, 0.951, 13.454], [8.528, 8.957, 10.812], [3.559, 9.491, 11.421], [9.097, 10.41, 7.212], [10.284, 3.751, 11.216], [2.568, 8.235, 5.252], [4.143, 1.136, 19.094], [8.727, 3.839, 6.881], [0.183, 10.067, 11.833], [6.86, 1.096, 9.62], [7.56, 3.459, 5.791], [9.224, 7.48, 10.799], [10.188, 4.301, 6.244], [6.394, 2.679, 11.734], [1.618, 2.688, 5.402], [0.97, 7.788, 8.605], [1.755, 6.341, 8.61], [9.354, 10.359, 10.995], [4.386, 8.223, 7.329], [0.827, 2.459, 11.148], [6.209, 0.022, 7.248], [9.79, 0.613, 9.589], [0.701, 8.116, 7.07], [10.209, 9.089, 5.052], [2.913, 4.041, 9.921], [2.624, 6.989, 13.215], [6.171, 10.5, 5.618], [0.667, 1.459, 7.508], [8.259, 6.323, 10.22], [8.208, 6.083, 14.755], [4.219, 7.43, 9.832], [5.818, 1.536, 5.157], [7.659, 10.104, 5.042], [1.819, 3.884, 7.758], [4.148, 8.184, 5.706], [5.887, 1.155, 8.358], [1.2, 8.951, 5.766], [4.926, 4.071, 5.604], [9.696, 1.158, 8.098], [5.078, 9.391, 5.117], [9.787, 7.04, 12.254], [7.166, 4.046, 11.32], [1.77, 10.483, 5.778], [5.759, 2.565, 7.567], [7.062, 9.268, 17.854], [3.98, 2.397, 23.144], [-0.021, 9.401, 21.555], [7.645, 3.146, 15.278], [8.706, 9.318, 14.151], [7.922, 9.64, 19.567], [6.645, 7.647, 22.041], [2.837, 7.417, 15.969], [3.982, 5.896, 23.142], [2.836, 0.648, 23.565], [4.541, 6.002, 17.544], [5.278, 7.645, 23.513], [2.018, 7.67, 19.761], [-0.019, 5.899, 21.555], [5.23, 9.4, 21.557], [9.547, 10.518, 19.03], [0.026, 4.147, 23.51], [7.755, 2.397, 21.752], [7.758, 5.897, 21.75], [2.582, 2.356, 19.545], [1.69, 2.771, 17.826], [1.322, 9.502, 18.03], [1.46, 4.212, 19.882], [8.188, 5.69, 19.393], [9.585, 9.171, 16.813], [1.836, 0.546, 19.98], [8.086, 4.147, 23.563], [8.082, 4.696, 16.327], [5.227, 2.398, 21.556], [2.838, 7.648, 23.564], [6.8, 0.726, 19.915], [10.13, 4.892, 15.979], [-0.024, 2.396, 21.552], [9.231, 2.396, 23.14], [2.835, 4.148, 23.568], [3.161, 3.582, 15.262], [5.277, 4.146, 23.512], [9.234, 9.396, 23.143], [4.11, 3.741, 19.502], [9.23, 5.896, 23.14], [0.029, 0.648, 23.512], [10.162, 5.867, 13.962], [1.394, 4.147, 22.039], [2.508, 9.398, 21.753], [5.743, 7.652, 17.917], [5.23, 5.897, 21.556], [8.886, 4.051, 18.169], [7.27, 6.122, 17.687], [0.118, 7.541, 15.031], [8.088, 0.649, 23.567], [3.982, 9.397, 23.142], [6.644, 0.647, 22.042], [7.332, 7.604, 19.854], [3.03, 9.407, 19.297], [3.67, 9.267, 15.492], [0.986, 1.614, 13.925], [2.505, 2.398, 21.754], [2.508, 5.896, 21.753], [3.595, 5.512, 15.767], [5.278, 0.649, 23.514], [1.394, 0.646, 22.038], [7.693, 9.343, 15.834], [4.104, 9.036, 17.546], [7.756, 9.398, 21.759], [1.396, 7.647, 22.039], [4.569, 7.746, 19.578], [8.087, 7.644, 23.567], [0.028, 7.648, 23.511], [6.644, 4.147, 22.039], [0.071, 1.102, 16.758], [5.716, 2.453, 19.3], [0.391, 4.377, 18.036], [1.817, 9.996, 15.566], [5.981, 2.794, 17.364], [-0.007, 4.295, 12.707], [1.723, 5.83, 13.893], [2.291, 2.619, 12.798], [1.981, 5.494, 17.378], [10.076, 6.251, 18.6], [2.308, 8.504, 13.658], [5.818, 2.208, 15.447], [0.285, 9.609, 13.945], [3.404, 5.88, 19.487], [5.737, 0.221, 11.902], [6.85, 4.18, 19.922], [4.07, 6.418, 13.777], [2.678, 1.974, 9.464], [3.411, 1.711, 11.226], [6.139, 7.995, 15.782], [4.833, 9.308, 13.823], [0.325, 4.657, 9.942], [0.84, 7.454, 17.022], [2.099, 1.671, 15.944], [6.321, 6.543, 13.916], [4.068, 0.774, 16.069], [6.938, 5.101, 12.494]]}, "run_times": ["melt and quench of 2 cells with the learned potential PET-MAD, 64 runs (168 atoms): 2,161 to 6,933 s each on 4 vCPUs (AMD EPYC, Intel Xeon).", "r²SCAN relaxation, 127 runs (168 atoms): 713 to 6,654 s each on 16 vCPUs (AMD EPYC, Intel Xeon).", "HSE06 single point, 4 runs (168 atoms): 959 to 1,657 s each on 16 vCPUs (AMD EPYC, Intel Xeon).", "r²SCAN relaxation, with no result as it passed its time limit: 21,604 s on 16 vCPUs (Intel Xeon)."]}